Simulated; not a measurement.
{"series": "Ti(CH3CH(CH3)O)4*, on the clean faces of conductors", "what_changes": "the face", "about": "These values are gathered from the members' own records, and the series may have further members that aren't given here. A pair of members is compared in the methods that have both. The methods disagree on it if two put it in opposite orders, each by more than any stated margin, and it's otherwise too close to tell if one is within that margin. Signs are counted likewise. A percentage is null where the mean size is within the margin. Agreement between methods doesn't show that they're right.", "quantities": [{"quantity": "the energy of Ti(CH3CH(CH3)O)4(g) → Ti(CH3CH(CH3)O)4*, in eV", "methods_and_checks": ["Plane-wave PAW DFT. rev-vdW-DF2 made the structures and vibrations, from starts that learned potentials proposed, and r²SCAN+rVV10, optB88-vdW and RPBE are single points on those structures. optB88-vdW is close kin to rev-vdW-DF2, so their agreement shows little, and RPBE has no dispersion, so it binds large fragments too weakly. A star marks what is adsorbed. Each fragment is alone in its cell on a clean face, where a film that grows is crowded and rough. Energies are electronic, with no zero-point energy unless they say so. Against 9 binding energies of H, O and small molecules on Ru, Rh and Ir, derived from measurements, the mean absolute error was 0.33 eV (29% of the mean size) in rev-vdW-DF2, 0.49 (43%) in r²SCAN+rVV10, 0.33 (29%) in optB88-vdW and 0.29 (25%) in RPBE. In rev-vdW-DF2, all of them were too strong. RPBE's error is mostly that of NH₃ and two alkanes, which it binds too weakly or not at all. In rev-vdW-DF2, 7 differences between them of over 0.2 eV (0.61 on average) were 25% off, and 100% had the right sign. So rev-vdW-DF2 missed our pass mark (0.2 eV and 25%, with differences under 50% off and 85% right in sign). Trends between faces are barely tested. No measured case had a halogen, a precursor or a large ligand, or was on Mo or a compound. In all 26 whole reactions that were checked against tabulated enthalpies (of metal halides, carbonyls and RuO₄), all four methods put the way from the gaseous precursor to the film too far uphill, by a mean 1.6 to 1.9 eV a molecule (47% to 57% of the mean size). Their spread doesn't show this error, and how it's shared among the steps is unknown."], "members": [{"member": "Al₃Ti(110)", "rev-vdW-DF2": -3.21, "r²SCAN+rVV10": -3.49, "optB88-vdW": -3.47, "RPBE": -0.32}, {"member": "C49-TiSi₂(021)", "rev-vdW-DF2": -1.84, "r²SCAN+rVV10": -2.12, "optB88-vdW": -2.02, "RPBE": 0.65}, {"member": "C54-TiSi₂(111)", "rev-vdW-DF2": -1.92, "r²SCAN+rVV10": -2.08, "optB88-vdW": -2.16, "RPBE": 0.31}, {"member": "C54-TiSi₂(131)", "rev-vdW-DF2": -3.74, "r²SCAN+rVV10": -4.0, "optB88-vdW": -4.01, "RPBE": -1.05}, {"member": "TiN(100)", "rev-vdW-DF2": -3.91, "r²SCAN+rVV10": -4.61, "optB88-vdW": -4.37, "RPBE": -0.33}, {"member": "Ti₅Si₃(0001)", "note": "It has no spin in r²SCAN+rVV10, which would make the slab a stronger magnet. Its energy includes rev-vdW-DF2's change with spin less the clean slab's, of 0.00 eV.", "rev-vdW-DF2": -3.74, "r²SCAN+rVV10": -4.08, "optB88-vdW": -3.95, "RPBE": -0.95}, {"member": "γ-TiAl(110)", "rev-vdW-DF2": -3.28, "r²SCAN+rVV10": -3.61, "optB88-vdW": -3.56, "RPBE": -0.54}], "agreement": {"margin": 0.05, "all methods but RPBE": {"on_each_member's_sign": {"agree": 7, "disagree": 0}, "on_each_pair's_order": {"agree": 19, "disagree": 1, "too_close_to_tell": 1}}, "all methods": {"on_each_member's_sign": {"agree": 5, "disagree": 2}, "on_each_pair's_order": {"agree": 15, "disagree": 4, "too_close_to_tell": 2}}, "r²SCAN+rVV10 against rev-vdW-DF2": {"on_each_member's_sign": {"agree": 7, "disagree": 0}, "on_each_pair's_order": {"agree": 19, "disagree": 0, "too_close_to_tell": 2}, "mean_difference": -0.336, "mean_absolute_difference_as_percent_of_the_mean_size": 10.9, "mean_absolute_difference_in_changes_between_members_as_percent_of_their_mean_size": 17.6}, "optB88-vdW against rev-vdW-DF2": {"on_each_member's_sign": {"agree": 7, "disagree": 0}, "on_each_pair's_order": {"agree": 20, "disagree": 0, "too_close_to_tell": 1}, "mean_difference": -0.271, "mean_absolute_difference_as_percent_of_the_mean_size": 8.8, "mean_absolute_difference_in_changes_between_members_as_percent_of_their_mean_size": 9.7}, "RPBE against rev-vdW-DF2": {"on_each_member's_sign": {"agree": 5, "disagree": 2}, "on_each_pair's_order": {"agree": 16, "disagree": 3, "too_close_to_tell": 2}, "mean_difference": 2.77, "mean_absolute_difference_as_percent_of_the_mean_size": 89.7, "mean_absolute_difference_in_changes_between_members_as_percent_of_their_mean_size": 47.7}}}]}